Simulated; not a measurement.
{"formula": "Ba2BiI", "space_group": "R-3m", "property": "relaxed structure and formation energy", "method": {"name": "r²SCAN+rVV10", "program": "our DFT code"}, "notes": ["A learned potential took the relaxation's first steps, and DFT finished it. No distortion of lower symmetry was looked for, except any that an order of spins or orbitals brings, so the crystal may be unstable against one.", "The values with spin–orbit coupling rest on a further run, with no atom moved. All the others leave it out. In our tests on six compounds, our DFT code and VASP differed by 0.01 eV per atom on average in the coupling's effect on the formation energy.", "The hull is built from a list of measured and predicted phases of these elements, in the same method. Most of those were relaxed by a learned potential and then loosely by DFT, which in a few left the potential's cell as it was.", "Without spin–orbit coupling, which lowers free atoms of Tl, Pb, Bi and Po, the cohesive energy is too high.", "The formation energy is relative to bcc Ba, rhombohedral Bi and solid I₂.", "Our list of phases has no other structure of this formula, so none was compared.", "Its two gaps alone don't show whether spin–orbit coupling has inverted the bands.", "Without spin–orbit coupling, the gap in r²SCAN+rVV10 of a compound of Pb, Bi or Po can be far wider than the real one, as it is in PbTe and Bi₂Te₃.", "With spin–orbit coupling a gap in r²SCAN+rVV10 is usually too narrow, unless the bands are inverted, so it needn't be nearer the real one than the gap without."], "values": {"formation_energy_eV_per_atom": -1.582, "energy_above_hull_meV_per_atom": 0, "cohesive_energy_eV_per_atom": 3.7, "band_gap_eV": 1.06, "gap_is_direct": false, "least_direct_gap_eV": 1.14, "density_g_per_cm3": 5.5, "volume_Å3_per_atom": 46.08, "magnetic_order": "none", "formation_energy_with_spin_orbit_eV_per_atom": -1.567, "band_gap_with_spin_orbit_eV": 0.61, "least_direct_gap_with_spin_orbit_eV": 0.8, "dimensions_of_bonding": 3, "is_polar": false, "nearest_neighbours_Å": {"Ba–Bi": 3.46, "Ba–I": 3.72}, "neighbours": {"Ba": "3 Bi at 3.46 Å and 3 I at 3.72 Å", "Bi": "6 Ba at 3.46 Å [octahedron, angles 85 to 95°]", "I": "6 Ba at 3.72 Å [IBa₆ octahedron, angles 87 to 93°]"}, "lowest_mixture_of_other_formulas": [{"formula": "Ba8Bi5I", "space_group": "I-4", "share_of_atoms": 0.7, "formation_energy_eV_per_atom": -1.34, "structure_is_from": "Alexandria"}, {"formula": "BaI2", "space_group": "Pnma", "share_of_atoms": 0.3, "formation_energy_eV_per_atom": -2.096, "structure_is_from": "the Materials Project"}], "energy_above_that_mixture_meV_per_atom": -15}, "structure": {"cell": {"a": 5.106, "c": 24.493}, "sites": [["Ba", "6c", 0, 0, 0.259], ["Bi", "3a", 0, 0, 0], ["I", "3b", 0, 0, 0.5]], "relaxed_in": "r²SCAN+rVV10", "before_relaxation": {"source": "a calculated one, made by putting other elements into a structure from the Materials Project or the Crystallography Open Database and relaxing it with the learned potential PET-OMat", "space_group": "R-3m", "cell": {"a": 5.18, "c": 25.053}, "sites": [["Ba", "6c", 0, 0, 0.2602], ["Bi", "3a", 0, 0, 0], ["I", "3b", 0, 0, 0.5]]}}, "notes_on_the_results": {"notes": ["Through its 3 I, Ba shares edges with 3 Ba, and corners with 9 Ba (Ba–I–Ba 87 to 180°). That count leaves out Bi.", "The relaxed crystal is itself among the listed phases, one from OQMD.", "No moments survive from a start with parallel spins.", "The band gap is indirect, from Γ to the zone-boundary point k = (0, 0.5, 1). The least direct gap lies at the zone-boundary point k = (0, 0.5, 1). Here k is in the reciprocal axes of the conventional cell."], "on_the_method": {"known_error": "On compounds with a large volume per atom in our tests, it missed measured formation enthalpies by 0.06 eV per atom and volumes by 1.7% on average. Its competing phases and elements may have used any of our builds. Put on one zero, their energies agreed within 0.13 meV per atom in nine of ten, but about one magnetic run in fifty ended in another state."}}, "run_times": {"relaxation_and_ground_state": ["Our DFT code, r²SCAN+rVV10 single point, 2 runs (4 atoms): 6 s (49 k-points, spin-polarised) and 6 s (32 k-points) on 4 vCPUs (Intel Xeon).", "Our DFT code, r²SCAN+rVV10 relaxation, 2 runs (4 atoms): 12 s (49 k-points, 6 steps) and 17 s (242 k-points, 3 steps) on 4 vCPUs (Intel Xeon).", "Our DFT code, r²SCAN+rVV10 single point with band energies, 2 runs (4 atoms, 49 k-points): 5 s (bands at 36 k-points) and 6 s (bands at 8 k-points) on 4 vCPUs (Intel Xeon).", "Our DFT code, r²SCAN+rVV10+SOC single point with band energies (4 atoms, 32 k-points, bands at 8 k-points): 12 s on 4 vCPUs (Intel Xeon).", "Our DFT code, r²SCAN+rVV10+SOC single point with band energies (4 atoms, 32 k-points, with a search for the band edges over many further k-points): 7 s on 16 vCPUs (Intel Xeon).", "Together these used 6.1 vCPU-minutes."]}}